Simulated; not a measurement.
{"formula": "Mn7InN2", "space_group": "P4/mmm", "property": "relaxed structure and formation energy", "method": {"name": "r²SCAN", "program": "dft", "known_error": "On magnetic metals in our tests, it missed measured formation enthalpies by 0.08 eV per atom and volumes by 2% on average. Its competing phases and elements may have used any of our builds. Put on one zero, their energies agreed within 0.13 meV per atom in nine of ten, but about one magnetic run in fifty ended in another state."}, "notes": ["A learned potential took the relaxation's first steps, and DFT finished it. No distortion of lower symmetry was looked for, except any that an order of spins or orbitals brings, so the crystal may be unstable against one.", "The hull is built from a list of measured and predicted phases of these elements, in the same method. Most of those were relaxed by a learned potential and then loosely by DFT, which in a few left the potential's cell as it was.", "In our tests the cohesive energies of 22 transition metals missed by 0.4 eV per atom on average, and a compound carries its elements' errors in proportion.", "The states at the Fermi level are averaged over about 0.1 eV.", "A label such as Mn1 counts that element's sites, in the structure's order.", "Our list of phases has no other structure of this formula, so none was compared.", "r²SCAN can give a metal moments that are too large, or that the real one lacks, and can choose the wrong order.", "r²SCAN's large moments on Mn made several metals' volumes over 5% too large in our tests."], "structure": {"cell": {"a": 4.037, "c": 7.998}, "sites": [["Mn", "1a", 0, 0, 0], ["Mn", "1b", 0, 0, 0.5], ["Mn", "1c", 0.5, 0.5, 0], ["Mn", "4i", 0, 0.5, 0.2362], ["In", "1d", 0.5, 0.5, 0.5], ["N", "2g", 0, 0, 0.2466]], "relaxed_in": "r²SCAN", "before_relaxation": {"source": "a calculated one, made by putting other elements into a structure from the Materials Project or the Crystallography Open Database and relaxing it with the learned potential PET-OMat", "space_group": "P4/mmm", "cell": {"a": 3.809, "c": 7.74}, "sites": [["Mn", "1a", 0, 0, 0], ["Mn", "1b", 0, 0, 0.5], ["Mn", "1c", 0.5, 0.5, 0], ["Mn", "4i", 0, 0.5, 0.2214], ["In", "1d", 0.5, 0.5, 0.5], ["N", "2g", 0, 0, 0.2468]]}}, "values": {"formation_energy_eV_per_atom": -0.323, "energy_above_hull_meV_per_atom": 1, "cohesive_energy_eV_per_atom": 3.78, "band_gap_eV": 0.0, "states_at_fermi_level_per_eV_per_atom": 0.53, "unenhanced_sommerfeld_coefficient_mJ_per_K2_per_mol_of_atoms": 1.25, "density_g_per_cm3": 6.72, "volume_Å3_per_atom": 13.03, "magnetic_order": "ferrimagnetic", "kind_of_order_is_decided_in_this_method": true, "net_moment_μB_per_formula_unit": 2.59, "dimensions_of_bonding": 3, "is_polar": false, "nearest_neighbours_Å": {"Mn–N": 1.97, "Mn–Mn": 2.76, "Mn–In": 2.85}, "neighbours": {"Mn1": "2 N at 1.97 Å (180° apart) and 12 Mn (8 at 2.76 and 4 at 2.85 Å)", "Mn2": "2 N at 2.03 Å (180° apart), 4 In at 2.85 Å and 8 Mn at 2.92 Å", "Mn3": "12 Mn (8 at 2.76 and 4 at 2.85 Å) [cuboctahedron]", "Mn4": "2 N at 2.02 Å (175° apart), 10 Mn (4 at 2.76, 4 at 2.85 and 2 at 2.92 Å) and 2 In at 2.92 Å", "In": "12 Mn (4 at 2.85 and 8 at 2.92 Å) [cuboctahedron]", "N": "6 Mn (1 at 1.97, 4 at 2.02 and 1 at 2.03 Å) [NMn₆ octahedron]"}, "lowest_mixture_of_other_formulas": [{"formula": "Mn4N", "space_group": "Pm-3m", "share_of_atoms": 0.5, "formation_energy_eV_per_atom": -0.31, "structure_is_from": "the Materials Project"}, {"formula": "Mn3InN", "space_group": "Pm-3m", "share_of_atoms": 0.5, "formation_energy_eV_per_atom": -0.336, "structure_is_by_analogy": true}], "energy_above_that_mixture_meV_per_atom": 1}, "notes_on_the_results": {"notes": ["The formation energy is relative to antiferromagnetic δ-Mn (lower in r²SCAN than its usual form), tetragonal In and N₂ molecules."]}, "run_times": {"relaxation_and_ground_state": ["r²SCAN single point, 36 runs (spin-polarised): from 7 s (10 atoms, 72 k-points) to 59 s (20 atoms, 324 k-points) on 4 vCPUs, summing to 13 min.", "r²SCAN single point, 7 runs (20 atoms, spin-polarised, light settings): from 11 s (150 k-points) to 18 s (147 k-points) on 16 vCPUs (AMD EPYC), summing to 1.7 min.", "r²SCAN relaxation, 6 runs (spin-polarised): from 12 s (10 atoms, 294 k-points, 5 steps) to 2.7 min (20 atoms, 243 k-points, 6 steps) on 16 vCPUs, summing to 4.2 min.", "r²SCAN relaxation (10 atoms, 294 k-points, spin-polarised, 6 steps): 29 s on 4 vCPUs (AMD EPYC 9R45).", "r²SCAN single point with band energies (10 atoms, 648 k-points, bands at 160 k-points, spin-polarised): 17 s on 16 vCPUs (AMD EPYC).", "Together these used 2.5 vCPU-hours."]}}